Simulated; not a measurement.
{"formula": "WGe2", "space_group": "Pnma", "property": "phonon spectrum", "method": {"name": "harmonic phonons by finite displacements in r²SCAN", "program": "The DFT code for the forces and phonopy 4.13 for the interpolation, with our own scripts for the force constants and sums", "known_error": "In our tests on crystals that r²SCAN makes metals without moments, the entropy at 298 K was typically 2% from the measured one and at worst 13% too low (13 crystals), the highest optical frequency at Γ, without any longitudinal shift, typically 4% and at worst 14% (14), and the zone's boundary wasn't tested."}, "notes": ["The force constants are from frozen waves at 9 distinct wavevectors, on a superlattice that is at least 13 Å across.", "The electrons are smeared by 0.15 eV, which weakens any anomaly that comes from the Fermi surface.", "The sums over the modes are given whether or not the crystal survives to each temperature, and leave out anharmonicity, thermal expansion and the electrons' part.", "The k-points can move a metal's low modes far: in our tests a denser mesh raised one by half in one metal, and made a large imaginary one real in another.", "An instability that the Fermi surface causes between the calculated wavevectors could be missed, as could a weak one to a uniform strain.", "The Debye temperature is that of a Debye spectrum with the same mean frequency, and can lie far from the usual one, which rests on the sound waves.", "The dispersion's lines are in the reciprocal axes of the conventional cell, and run from Γ up to the wave that doubles the primitive cell. A point with * is interpolated, which is least sure for the lowest branches, and can make a real mode imaginary.", "Wavevectors q are in the reciprocal axes of the conventional cell.", "The values leave out spin–orbit coupling."], "caution": "The crystal's structure or ground state is in some doubt; see the notes after the results.", "values": {"has_imaginary_modes": false, "highest_frequency_cm-1": 286, "optical_frequencies_at_gamma_cm-1": [105, 108, 119, 123, 130, 132, 141, 151, 163, 169, 172, 178, 180, 185, 187, 187, 192, 193, 197, 198, 205, 208, 213, 232, 243, 246, 249, 252, 253, 262, 276, 279, 282], "frequencies_at_zone_boundary_cm-1": {"q = (0, 0, 1/2)": [64, 64, 64, 64, 107, 107, 132, 132, 134, 134, 158, 158, 170, 170, 174, 174, 177, 177, 190, 190, 201, 201, 201, 201, 208, 208, 236, 236, 250, 250, 250, 250, 279, 279, 285, 285], "q = (1/2, 0, 0)": [80, 80, 87, 87, 119, 119, 122, 122, 124, 124, 139, 139, 155, 155, 172, 172, 193, 193, 195, 195, 210, 210, 215, 215, 222, 222, 234, 234, 248, 248, 249, 249, 271, 271, 280, 280], "q = (1/2, 0, 1/2)": [98, 98, 101, 101, 102, 102, 105, 105, 134, 134, 152, 152, 164, 164, 169, 169, 172, 172, 192, 192, 210, 210, 215, 215, 216, 216, 233, 233, 248, 248, 248, 248, 277, 277, 284, 284], "q = (0, 1/2, 1/2)": [120, 120, 133, 133, 138, 138, 142, 142, 148, 148, 151, 151, 168, 168, 172, 172, 177, 177, 187, 187, 198, 198, 206, 206, 231, 231, 231, 231, 254, 254, 260, 260, 282, 282, 284, 284], "q = (1/2, 1/2, 1/2)": [124, 124, 124, 124, 136, 136, 136, 136, 161, 161, 161, 161, 166, 166, 166, 166, 182, 182, 182, 182, 208, 208, 208, 208, 231, 231, 231, 231, 250, 250, 250, 250, 284, 284, 284, 284], "q = (0, 1/2, 0)": [131, 131, 133, 133, 135, 135, 139, 139, 152, 152, 155, 155, 159, 159, 168, 168, 181, 181, 182, 182, 190, 190, 211, 211, 227, 227, 234, 234, 254, 254, 265, 265, 282, 282, 285, 285], "q = (1/2, 1/2, 0)": [132, 132, 132, 132, 135, 135, 135, 135, 154, 154, 154, 154, 166, 166, 166, 166, 180, 180, 180, 180, 208, 208, 208, 208, 231, 231, 231, 231, 252, 252, 252, 252, 285, 285, 285, 285]}, "dispersion_cm-1": {"(ζ, 0, 0)": {"ζ = 0": [0, 0, 0, 105, 108, 119, 123, 130, 132, 141, 151, 163, 169, 172, 178, 180, 185, 187, 187, 192, 193, 197, 198, 205, 208, 213, 232, 243, 246, 249, 252, 253, 262, 276, 279, 282], "ζ = 1/4*": [43, 46, 67, 109, 111, 113, 120, 122, 124, 139, 141, 162, 166, 168, 168, 176, 181, 187, 194, 200, 203, 205, 207, 209, 214, 219, 230, 239, 244, 248, 251, 256, 265, 275, 279, 282], "ζ = 1/2": [80, 80, 87, 87, 119, 119, 122, 122, 124, 124, 139, 139, 155, 155, 172, 172, 193, 193, 195, 195, 210, 210, 215, 215, 222, 222, 234, 234, 248, 248, 249, 249, 271, 271, 280, 280]}, "(0, ζ, 0)": {"ζ = 0": [0, 0, 0, 105, 108, 119, 123, 130, 132, 141, 151, 163, 169, 172, 178, 180, 185, 187, 187, 192, 193, 197, 198, 205, 208, 213, 232, 243, 246, 249, 252, 253, 262, 276, 279, 282], "ζ = 1/4*": [78, 80, 112, 123, 128, 129, 131, 143, 143, 151, 152, 156, 159, 160, 165, 166, 182, 185, 191, 195, 199, 209, 210, 214, 215, 229, 230, 232, 244, 253, 253, 267, 271, 276, 278, 281], "ζ = 1/2": [131, 131, 133, 133, 135, 135, 139, 139, 152, 152, 155, 155, 159, 159, 168, 168, 181, 181, 182, 182, 190, 190, 211, 211, 227, 227, 234, 234, 254, 254, 265, 265, 282, 282, 285, 285]}, "(0, 0, ζ)": {"ζ = 0": [0, 0, 0, 105, 108, 119, 123, 130, 132, 141, 151, 163, 169, 172, 178, 180, 185, 187, 187, 192, 193, 197, 198, 205, 208, 213, 232, 243, 246, 249, 252, 253, 262, 276, 279, 282], "ζ = 1/4*": [33, 33, 57, 91, 91, 125, 128, 132, 138, 141, 143, 167, 169, 171, 174, 174, 182, 188, 190, 190, 190, 196, 202, 204, 207, 210, 233, 242, 246, 249, 251, 252, 271, 280, 282, 283], "ζ = 1/2": [64, 64, 64, 64, 107, 107, 132, 132, 134, 134, 158, 158, 170, 170, 174, 174, 177, 177, 190, 190, 201, 201, 201, 201, 208, 208, 236, 236, 250, 250, 250, 250, 279, 279, 285, 285]}}, "density_of_states": {"bin_width_cm-1": 20, "percent_of_modes": [0, 0, 1, 1, 3, 5, 11, 12, 13, 11, 10, 10, 8, 7, 6]}, "mean_frequency_cm-1": 189, "mean_frequency_by_element_cm-1": {"W": 160, "Ge": 203}, "debye_temperature_of_the_mean_frequency_K": 362, "widest_gap_cm-1": 0, "zero_point_energy_meV_per_atom": 35.1, "vibrational_free_energy_meV_per_atom": {"50 K": 35, "100 K": 32, "200 K": 17, "298 K": -8, "600 K": -130, "1000 K": -349}, "vibrational_entropy_J_per_K_mol_atoms": {"50 K": 1.6, "100 K": 8.0, "200 K": 20.6, "298 K": 29.5, "600 K": 46.2, "1000 K": 58.8}, "isochoric_heat_capacity_J_per_K_mol_atoms": {"50 K": 4.7, "100 K": 14.1, "200 K": 21.3, "298 K": 23.2, "600 K": 24.5, "1000 K": 24.8}, "isochoric_specific_heat_at_298_K_J_per_g_K": 0.211, "mean_on_site_force_constant_N_per_m": {"W": 302, "Ge": 189}, "rms_displacement_along_one_axis_at_298_K_Å": {"W": 0.048, "Ge": 0.06}, "rms_displacement_along_one_axis_at_0_K_Å": {"W": 0.025, "Ge": 0.036}, "rms_displacement_by_axis_at_298_K_Å": {"W": {"a": 0.05, "b": 0.049, "c": 0.046}, "Ge": {"a": 0.06, "b": 0.06, "c": 0.061}}}, "structure": {"cell": {"a": 6.377, "b": 3.466, "c": 8.539}, "sites": [["W", "4c", 0.2486, 0.25, 0.1706], ["Ge", "4c", 0.0645, 0.25, 0.8685], ["Ge", "4c", 0.1337, 0.25, 0.4598]], "relaxed_in": "r²SCAN", "starting_structure": "a calculated one from the Materials Project"}, "ground_state": {"method": "r²SCAN", "program": "dft", "energy_above_hull_meV_per_atom": 69, "magnetic_order": "none"}, "notes_on_the_results": {"notes": ["The zone's boundary is listed only where a wave doubles the cell. The softest mode there has 55% of its kinetic energy on W and 45% on Ge, and moves the atoms mostly along b.", "The spectrum has no gap wider than 6 cm⁻¹.", "The remaining notes are on the crystal's structure and ground state.", "Learned potentials relaxed some other structures of this formula and put them higher, and DFT didn't calculate them, so one may still be lower."]}, "run_times": {"this_property": ["r²SCAN single point, 69 runs: from 15 s (12 atoms, 512 k-points) to 4.0 min (48 atoms, 128 k-points) on 16 vCPUs (AMD EPYC), summing to 2.0 h.", "phonopy, phonon spectrum and thermal properties from given force constants (12 atoms): 2 s on 4 vCPUs (Intel Xeon).", "phonopy, phonon density of states from given force constants (12 atoms): 1 s on 4 vCPUs (Intel Xeon).", "phonopy, phonon dispersion from given force constants (12 atoms): 1 s on 4 vCPUs (Intel Xeon).", "Together these used 32 vCPU-hours."]}}